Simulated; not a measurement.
{"formula": "Cs2Cu3AcF12", "space_group": "R-3m", "property": "orbital make-up of the electronic states", "method": {"name": "r²SCAN, with Löwdin's projections of the states", "program": "our DFT code", "known_error": "In our tests on 61 crystals, our DFT code and VASP agreed within 0.05 eV on a centre and 1 point on a share nine times in ten, but another choice of orbitals often changes a share by 10 to 60% of itself, and typically moves a centre by 0.1 eV, or by 0.3 for an early metal's d and 0.7 for a metal's p."}, "notes": ["Our DFT code projects the states on free atoms' orbitals, made orthogonal by Löwdin's method, and our own script averages over energy, so counts and shares are approximate.", "A shell's centre is the mean energy of the middle 80% of its filled states, over all its element's atoms, and its marks are the means around their 10% and 90% points. Its count includes its share of the bonds, so a formally empty shell has one too.", "What a shell has below the lowest energy that is counted, as in the 2s bands of N, O and F, is left out, so its count can be short.", "Energies are from the Fermi level, and states are counted down to −12 eV, or −17 for Cs 5p. A shell may have gaps between its marks, so its centre is a mean and needn't be a level. Weight in a distant band can pull a mark far out, and the centre too.", "Densities of states are of both spins, and are converged to about 5%, except beside narrow peaks and in dips. Those at the Fermi level are averaged over about 0.1 eV, so beside a steep edge they take in its tail.", "The empty d shell of Cs isn't projected on, though those of Ca, Sr and Ba are. So the other atoms' figures take in part of that weight, and can read up to about a fifth higher than they would beside one of those three.", "The rest of the states lies in shells that aren't named, such as most elements' outer s, or in no orbital, as between the atoms. Most metals' empty p shells aren't projected on, so their neighbours' counts and shares take in part of that weight.", "The d shell of Ac is wide enough to take in part of the neighbours' states, so its weight in the filled states and at the Fermi level can be too high.", "The f shell of Ac is empty in the free atom, so its count is mixed in from other states, and its weight in the filled states and at the Fermi level depends much on the projection.", "These states are calculated without spin–orbit coupling, which would split Cs 5p.", "The remaining notes are on the crystal's structure and ground state.", "Without a U, r²SCAN can turn an insulating oxide or halide with moments into a metal.", "r²SCAN can give a metal moments that are too large, or that the real one lacks, and can choose the wrong order."], "caution": "The crystal's structure or ground state is in some doubt; see the notes after the results.", "structure": {"cell": {"a": 7.685, "c": 16.78}, "sites": [["Cs", "6c", 0, 0, 0.3935], ["Cu", "9d", 0.5, 0, 0.5], ["Ac", "3a", 0, 0, 0], ["F", "18h", 0.1197, 0.8803, 0.147], ["F", "18h", 0.1558, 0.8442, 0.7216]], "relaxed_in": "r²SCAN", "starting_structure": "a calculated one from the Alexandria database"}, "values": {"filled_shells": {"Cs 5p": {"electrons_per_atom": 5.9, "centre_eV": -6.65, "lower_mark_eV": -7.3, "upper_mark_eV": -4.9}, "Cu 3d": {"electrons_per_atom": 8.9, "centre_eV": -3.18, "lower_mark_eV": -5.8, "upper_mark_eV": -1.4}, "Ac 6d": {"electrons_per_atom": 0.8, "centre_eV": -4.69, "lower_mark_eV": -6.6, "upper_mark_eV": -2.8}, "Ac 5f": {"electrons_per_atom": 0.4, "centre_eV": -4.36, "lower_mark_eV": -6.7, "upper_mark_eV": -2.6}, "F 2p": {"electrons_per_atom": 5.6, "centre_eV": -4.0, "lower_mark_eV": -5.9, "upper_mark_eV": -2.4}}, "states_at_the_fermi_level_per_eV_per_atom": 0.037, "mean_states_per_eV_per_atom_in_ranges_from_the_fermi_level": {"−1.5 to 0 eV": 0.16, "−0.3 to 0 eV": 0.096, "0 to 0.3 eV": 0.068, "0 to 1.5 eV": 0.15}, "shares_at_the_fermi_level_percent": {"Cu 3d": 71, "F 2p": 26, "the rest": 3}, "states_at_the_fermi_level_per_eV_per_atom_of_its_element": {"Cu 3d": 0.16, "Ac 6d": 0.001, "Ac 5f": 0.0, "F 2p": 0.014}}, "ground_state": {"method": "r²SCAN", "program": "our DFT code", "energy_above_hull_meV_per_atom": 28, "magnetic_order": "ferromagnetic", "kind_of_order_is_decided_in_this_method": false}, "notes_on_the_results": {"notes": ["Within 1.5 eV of the Fermi level the density of states, per eV and atom and averaged over about 0.1 eV, is highest (0.41) at +1.10 eV. It stays above half of that from +0.93 to +1.23 eV. Within 1.5 eV of the Fermi level it is lowest (0.000) at the upper end of that range.", "The remaining notes are on the crystal's structure and ground state.", "The magnetic order is undecided, since the lowest states are too close to rank with confidence."]}, "run_times": {"this_property": ["Our DFT code, r²SCAN single point with density of states (18 atoms, 5×5×5 k-mesh, 11×11×11 k-mesh for the density of states, spin-polarised): 2.1 min on 16 vCPUs (Intel Xeon)."]}}